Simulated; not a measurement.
{"step": "Mo(CH2CHCH2)(CO)* → Mo(CH2CHCH2)* + CO*", "face": "Mo(111)", "about": "Part of a network of reactions for the thermal atomic layer deposition of Mo on itself. The slab was cut from the crystal at rev-vdW-DF2's lattice (a = 3.149 Å), and is 9.7 Å thick, with its lowest 50% of atoms held. In rev-vdW-DF2 its surface energy is 8% above that of the lowest face that was tried, (110). In rev-vdW-DF2's tests of this slab with Cl, CO and an adatom, a finer k-mesh than the energies' moved an energy of adsorption by up to 0.03 eV (1.5%), a wider cell (where the site was the same) by 0.010 eV (0.6%), and more held layers by 0.06 eV (3.7%), where the percentages are of those energies' mean size.", "method": "Plane-wave PAW DFT in our DFT code. rev-vdW-DF2 made the structures and vibrations, from starts that learned potentials proposed, and r²SCAN+rVV10, optB88-vdW and RPBE are single points on those structures. optB88-vdW is close kin to rev-vdW-DF2, so their agreement shows little, and RPBE has no dispersion, so it binds large fragments too weakly. A star marks what is adsorbed. Each fragment is alone in its cell on a clean face, where a film that grows is crowded and rough. Energies are electronic, with no zero-point energy unless they say so. The slab is Mo84, with its lowest 42 atoms held, in a cell of 1.20 nm² by 27.5 Å, with a dipole correction. Its k-mesh is 2×2 shifted for structures and 3×3 shifted for energies, which are extrapolated from a Gaussian smearing of 0.2 eV. Each energy had a search for lower electronic states. rev-vdW-DF2's also tested for a magnet, and the other methods have spin only where it found one. Wavenumbers are with the slab held still, so by the reduced mass the stretch of a bond to one of its atoms is too low, by up to about half where that atom is much the lighter. Reactants and products are each at their lowest found, and apart, from runs that aren't among those timed here. Atoms count as bonded within 1.22 times the sum of their covalent radii plus 0.1 Å, and hollows of different stacking aren't told apart.", "search": "The learned potential PET-MAD began 18 scans and 40 guesses with the bonds half made, and refined the lowest, which it also tried at 24 other places. Another learned potential climbed from 32 copies of the lowest tops. DFT tried 4 of the lowest paths, and a lower one may exist. Moves between sites and conformers are taken to be faster than the step. One calculator jumped between all these structures, which is the likely cause of any warning on its trajectory's energy.", "known_errors": ["Against 15 barriers of small molecules on Ru, Rh, Ir and NiAl, derived from measurements (three are those of functionals that match molecular beams, one of them RPBE), the mean absolute error was 0.41 eV (46% of the mean size) in rev-vdW-DF2, 0.50 (55%) in r²SCAN+rVV10, 0.35 (39%) in optB88-vdW and 0.16 (18%) in RPBE. On average rev-vdW-DF2 put the 7 from the gas 0.56 eV (77%) too low, the 5 splittings on the surface 0.29 eV (31%) too low and the 3 recombinations 0.28 eV (22%) too high. In rev-vdW-DF2, 29 differences between them of over 0.2 eV (0.87 on average) were 58% off, and 86% had the right sign. So rev-vdW-DF2 missed our pass mark (0.2 eV and 25%, with differences under 50% off and 85% right in sign). RPBE met it. Trends between faces are barely tested. No measured case had a halogen, a precursor or a large ligand, or was on Mo or a silicide.", "In all 26 whole reactions that were checked against tabulated enthalpies (of metal halides, carbonyls and RuO₄), all four methods put the way from the gaseous precursor to the film too far uphill, by a mean 1.6 to 1.9 eV a molecule (47% to 57% of the mean size). Their spread doesn't show this error, and how it's shared among the steps is unknown.", "A random 162 steps were searched again on PET-MAD alone, about three times as hard and from another seed. In rev-vdW-DF2 its top was over 0.1 eV lower (about 14% of a typical barrier) in 24, and that much higher in 11. Only 10 of the lower ones were converged saddles that lead to the products, and those were at most 0.5 eV lower.", "As a test of the program alone, VASP made r²SCAN+rVV10 single points on the same structures for 1099 steps of smaller fragments without spin. Its barriers differed from our DFT code's by a mean 0.004 eV (0.6% of their mean size), and by at most 0.03."], "outcome": "The top is a saddle that was converged on DFT's forces, with a negative curvature along its mode. DFT relaxations from its two sides gave the structures before and after it. Those could stop at 0.05 eV/Å, so either may be a shelf and no true minimum.", "top_above_the_reactants_eV": {"rev-vdW-DF2": 0.06, "r²SCAN+rVV10": 0.03, "optB88-vdW": 0.05, "RPBE": 0.03, "range": "0.03 eV, of values near zero (0.03 eV without RPBE)"}, "reaction_energy_eV": {"rev-vdW-DF2": -0.13, "r²SCAN+rVV10": -0.11, "optB88-vdW": -0.11, "RPBE": -0.23, "range": "0.12 eV, 83% of their mean size (0.02 eV without RPBE)", "signs": "agree"}, "rates": {"about": "By transition-state theory, at kT/h over the highest in free energy of the top and the two sides, with no tunnelling, diffusion or count of equivalent paths. Where two fragments meet, a constant is per site, and is to be multiplied by both coverages. The adsorbate's atoms vibrate harmonically on a rigid slab, with imaginary modes and those under 50 cm⁻¹ raised to that, which understates the entropy of what is loosely bound.", "°C": [200, 300, 400], "forward": {"rev-vdW-DF2_zero_point_change_to_the_top_eV": -0.01, "rev-vdW-DF2_prefactor_over_the_top_at_300_°C_per_s": "5.5e+12", "log10_rate_constant_per_s": {"rev-vdW-DF2": [12.1, 12.3, 12.3], "r²SCAN+rVV10": [12.4, 12.5, 12.5], "optB88-vdW": [12.2, 12.3, 12.4], "RPBE": [12.5, 12.5, 12.6], "range": [0.4, 0.2, 0.3], "range_without_RPBE": [0.3, 0.2, 0.2]}}, "backward": {"rev-vdW-DF2_zero_point_change_to_the_top_eV": 0.0, "rev-vdW-DF2_prefactor_over_the_top_at_300_°C_per_s": "2.4e+12", "log10_rate_constant_per_s": {"rev-vdW-DF2": [10.4, 10.7, 11.0], "r²SCAN+rVV10": [10.9, 11.1, 11.3], "optB88-vdW": [10.7, 11.0, 11.2], "RPBE": [9.6, 10.1, 10.5], "range": [1.3, 1.0, 0.8], "range_without_RPBE": [0.5, 0.4, 0.3]}}}, "in_rev-vdW-DF2": {"apart": {"Mo(CH2CHCH2)(CO)*": "Mo to 7 Mo; C to 1 Mo (×2); C to 2 Mo; O to 2 Mo", "Mo(CH2CHCH2)*": "Mo to 7 Mo; C to 1 Mo (×2)", "CO*": "C to 4 Mo; O to 1 Mo"}, "along_the_path": {"before": {"eV_against_the_top_on_the_structures_mesh": -0.05, "parting_Mo1–C10_Å": 2.12, "bonded": "Mo to 7 Mo; C to 1 Mo (×2); C to 2 Mo; O to 2 Mo"}, "top": {"eV_against_the_top_on_the_structures_mesh": 0.0, "parting_Mo1–C10_Å": 2.51, "bonded": "Mo to 7 Mo; C to 1 Mo (×2); C to 2 Mo; O to 2 Mo"}, "after": {"eV_against_the_top_on_the_structures_mesh": -0.14, "parting_Mo1–C10_Å": 3.48, "bonded": "Mo to 7 Mo; C to 1 Mo (×2); C to 4 Mo; O to 1 Mo"}}, "at_the_top": {"bonds_to_the_slab_Å": {"Mo1–Mo(s)": [2.57, 2.67, 2.69, 2.72, 3.03, 3.1, 3.12], "C2–Mo(s)": [2.38], "C7–Mo(s)": [2.45], "C10–Mo(s)": [1.98, 2.22], "O11–Mo(s)": [2.28, 2.35]}, "own_bonds_Å": {"Mo1–C2": 2.35, "Mo1–C5": 2.16, "C2–C5": 1.45, "Mo1–C7": 2.33, "C5–C7": 1.45, "Mo1–C10": 2.51, "C10–O11": 1.27}, "bader_charge_e": -1.27, "bader_charges_e": {"Mo1": 0.5, "C2": -0.34, "C5": -0.17, "C7": -0.34, "C10": 0.1, "O11": -1.15}, "work_function_eV": {"clean": 4.27, "with_it": 4.08}, "d_band_centre_of_the_bonded_atoms_when_clean_eV": -0.16, "largest_move_of_a_slab_atom_Å": 0.23, "wavenumbers_cm-1": "53 111 121 144 158 180 195 224 268 317 373 381 384 487 507 649 685 730 871 928 937 957 1157 1158 1293 1328 1364 1380 2744 2835 3010 3016 3051", "structure_Å": "Mo1 0.00 0.00 0.96; C2 -1.55 -1.09 2.35; H3 -2.64 -1.00 2.10; H4 -1.32 -2.02 2.88; C5 -0.94 0.10 2.91; H6 -0.23 -0.02 3.73; C7 -1.16 1.44 2.38; H8 -2.21 1.70 2.13; H9 -0.65 2.23 2.95; C10 1.69 -1.83 1.25; O11 1.37 -3.04 1.50; Mo(s) 0.00 0.04 -1.60; Mo(s) -2.57 0.52 -0.71; Mo(s) 0.78 -2.41 -0.69; Mo(s) 1.67 2.02 -0.69; Mo(s) -0.91 2.39 0.14; Mo(s) 2.54 -0.38 0.21; Mo(s) -1.79 -1.86 0.12; Mo(s) 1.65 -4.80 0.07"}}, "doubts": ["Some of these results are doubtful; see the notes after them."], "notes_on_the_results": {"doubts": ["On a rigid slab the saddle has no imaginary mode, so its lowest one is left out of the rates."]}, "run_times": ["a search for a fragment's poses with the learned potential PET-MAD (95 atoms): 808 s on 16 vCPUs (AMD EPYC).", "a search for a step's saddles with the learned potential PET-MAD (95 atoms): 1,399 s on 16 vCPUs (Intel Xeon).", "rev-vdW-DF2 search for a saddle and its ends in our DFT code, with the learned potential PET-MAD choosing the steps, 2 runs (95 atoms): 1,237 to 3,075 s each on 16 vCPUs (Intel Xeon).", "rev-vdW-DF2 relaxation of a slab in our DFT code (84 atoms): 71 s on 16 vCPUs (Intel Xeon).", "rev-vdW-DF2 single point on a slab in our DFT code, with a search for lower electronic states, 3 runs (84 to 95 atoms): 73 to 1,731 s each on 16 vCPUs (AMD EPYC, Intel Xeon).", "r²SCAN+rVV10 single point on a slab in our DFT code, with a search for lower electronic states, 2 runs (84 to 95 atoms): 220 to 902 s each on 16 vCPUs (AMD EPYC, Intel Xeon).", "optB88-vdW single point on a slab in our DFT code, with a search for lower electronic states, 2 runs (84 to 95 atoms): 70 to 100 s each on 16 vCPUs (AMD EPYC).", "RPBE single point on a slab in our DFT code, with a search for lower electronic states, 2 runs (84 to 95 atoms): 80 to 130 s each on 16 vCPUs (AMD EPYC).", "searches for saddles and their ends with a learned potential, and not DFT (95 atoms): 49 s on one shared H100.", "rev-vdW-DF2 force constants of an adsorbate by finite differences in our DFT code, 2 runs (95 atoms): 764 to 811 s each on 16 vCPUs (AMD EPYC)."]}